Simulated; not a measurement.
{"film": "HfSi", "face": "HfSi(210)", "precursor": "HfCl4", "co_reactants": ["Si2Cl6", "H2"], "about": "A calculated cycle of thermal atomic layer deposition (ALD), in growth on one face of the film itself, so it says nothing of nucleation on another material. Its values are calculated, and use a measurement only where they say so. The precursor and the process may never have been tried, and volatility wasn't calculated. * marks an adsorbed species, (g) a gas and (s) a solid. Formulas show which atoms are joined, and no multiple bonds.", "caveat": "In rev-vdW-DF2's tests of this slab with Cl, CO and an adatom, a finer k-mesh than the energies' moved an energy of adsorption by up to 0.004 eV (0.2%), a wider cell (where the site was the same) by 0.009 eV (0.5%), and more held layers by 0.07 eV (4.1%), where the percentages are of those energies' mean size.", "series": ["Thermal ALD on HfSi(210) with Si2Cl6 and then H2, in which the metal's precursor changes", "Thermal ALD on HfSi(210) from HfCl4, in which the co-reactant changes", "Thermal ALD from HfCl4 and Si2Cl6 and then H2, in which the film or its face changes"], "conditions": "HfCl4 at 10 Pa for 2 s, then Si2Cl6 at 100 Pa for 10 s, then H2 at 100 Pa for 10 s, each followed by 5 s in vacuum.", "method": {"slab": "The slab was cut from the crystal at rev-vdW-DF2's lattice (a = 6.878, b = 3.778, c = 5.234 Å), and is 6.0 Å thick, with its lowest 42% of atoms held and Si outermost. In rev-vdW-DF2 it had the lowest surface energy of 39 endings of 9 low-index faces that aren't polar, each in its smallest cell, at chemical potentials midway between those of the film's equilibria with its two neighbouring solids.", "dft": "Plane-wave PAW DFT in our DFT code. Each adsorbed fragment and each step was calculated alone on a slab about 11 to 14 Å wide. Learned potentials proposed poses and paths, and rev-vdW-DF2 gave the structures and the adsorbates' harmonic vibrations. r²SCAN+rVV10, optB88-vdW and RPBE are single points on those. optB88-vdW is close kin to rev-vdW-DF2, so their agreement shows little. RPBE has no dispersion, and can leave a molecule unbound on those structures, which acts as a false barrier to its landing, so its kinetics means little for bulky precursors.", "network": "The steps were listed by rule: the loss of each ligand, the scissions of small fragments, chosen transfers of H and of ligands, and the ways to volatile products. A step outside that list may be faster. A metal complex or silane that any of our cycles doses is taken only in the pose in which it lands, even where a step makes it on the face. Some have a form that is lower by 0.2 to about 2 eV, so such a step can be far too slow.", "rates": "Harmonic transition-state theory, on the adsorbates' own modes less a saddle's lowest, with those under 50 cm⁻¹ raised to that, and ideal gases with their full entropy. There's no tunnelling, and equivalent paths count once. Diffusion and a molecule's landing in its adsorbed state are assumed to have no barrier. An atom joins or leaves a solid, with no barrier, as a bare adatom. On a flat face a lone one usually lies well above the solid, so the last ligand may leave more easily at a real step or island. A metal atom can also do so with one of the face's O, as at a kink, and in a further run with one halogen. Either can give etching, which may or may not be real. Where DFT's layers of a compound film's own elements, or of Al or Zn, gather into islands, atoms also pass straight between those and the solids, which can speed etching as well as growth, though a step's values are a lone adatom's. Other atoms first have to leave theirs.", "simulation": "Our own mean-field rate equations, with 15 sites a nm² and nothing fitted to measurements, ran from the clean face for up to 100 cycles. Residues can go on building up for thousands, so even a growth that isn't marked as still changing may later fall, or stop. By-products never return, one with a metal, Si or B but no C or H leaves no faster than its vapour pressure in that functional allows (where it isn't also a reactant, and the calculated solids and 100 Pa of O2 can make it up; RPBE's is often many powers of ten above the others', and can give false etching), and the face keeps its structure. In a cycle, residues stay on top and block the face, and a solid that their chemical potentials favour is only noted. The precursor was also run by itself, on the steps that all its cycles on this face share, and once more with its metal's carbides, nitrides, oxides and phosphides free to grow and one atomic layer of the film within reach. Any carbon of its own can also become graphite, with no barrier, in a third such run, and in no other. In those three its own O, and its N except on a nitride, are crowded as its other fragments are. No other solid has a surface of its own, so the model can miss the growth of an oxide that ends a real window. The cycles ended sooner only where they repeated exactly, or were very slow to integrate. Any others are marked as still changing if their deposit varied by over 5% plus 0.005 atoms a nm² in the last 30, unless they swing. A swing's mean can depend on the time steps. The metal and each calculated compound of the film's two elements can grow, with no barrier to nucleation or to mixing, though a bare metal atom reaches a compound only through its pure solid, and one atomic layer of the earlier film can react in each cycle, or in the whole of a reactant's run by itself. Many windows rest on that depth. Si or B that nothing takes up stays adsorbed, so its dose limits itself by assumption. Bare foreign adatoms that are under 1e-20 a site name no solid, unless the face also holds islands of them, or bare carbon chains.", "crowding": "A fragment's binding weakens as in DFT's layers of it, or of one with the same two or more atoms other than H, and steeply beyond the densest, which a small cell can make too sharp for a large ligand. Any other, and NH3, is raised by the layer's spreading pressure times its van der Waals footprint, and if it's volatile by at most its binding. Any attraction in DFT's layers is left out, unless single atoms gather into islands. A gas with a calculated vapour pressure counts as volatile above 1e-4 Pa, a sharp switch that can itself start or stop the growth. Only this cycle's own layers lend their curves, so another cycle on this face may crowd the same fragment differently. A molecule that may lie on top of the layer takes almost no room, so one that evaporates slowly can pile up past a layer. A metal complex's saddle is raised as its reactants are, and any other by the mean of its two sides. There are no hydrogen bonds between unlike species, so NH3 and H2O are hindered too much. In 5678 of our rev-vdW-DF2 calculations of a fragment or a saddle in a layer of another, made after this rule was chosen, the mean rise was 0.52 eV, and 0.80 eV by this rule, whose mean error was 0.50 eV (77% of the rises' mean size). 40% of those layers were of O, CO, Cl or F, and 75% on pure metals. A full layer can jam, since a step's products need their whole size in it, which can give a false lack of growth. Growth can be very sensitive to those sizes: making one residue 7% smaller cut one cycle's a hundredfold, and giving fragments that differ only in H their own sizes, in place of one, moved some onsets by over 200 K, in several functionals alike. The model also assumes that H crowds only H, that bare metal atoms crowd only each other, that a co-reactant's own O, N, halogen, Si, B, Al or Zn species crowd only each other (but for O beside a halide or oxide precursor), and that all the rest crowd each other. In DFT's layers those groups do crowd each other. The assumption stands in for a real layer's defects and for reactions on top of it, so the groups' amounts can add up to more than a real face holds. One further run has a single group."}, "checks_against_measurements": ["This model missed our pass mark against published processes (70% of each outcome right, and temperatures within 50 K, better than guessing their median and 75% in order). So did an earlier version, whose cases guided its changes. It ran at its own doses, on flat faces, and is fitted to no case, but wasn't built blind to any. Growth counted, self-limited or not, at any temperature that the paper tried, unless one foreign solid stayed favoured. The figures are rev-vdW-DF2's. Its new cases are too few for a pass. Of 6 processes that grew the metal, it grew it in 3, but all of those are just old cases with one more dose. In 6 that grew an oxide or a nitride, it grew no metal, but nothing else either. For 7 precursors, its temperatures of decomposition were a mean 219 K from the published ones (42% of the absolute temperature; +162 K with its sign), or 120 K (23%; +40 K) if their carbon can become graphite, against 85 K for guessing their median. Many of the published ones are only upper bounds, and one is disputed. On the old cases, which are no test of the changes, it grew the metal in 19 of the 24 that did (RPBE in 4, and rev-vdW-DF2 in 2 if every adsorbate crowds every other), and wrongly in 3 of the 11 that didn't. It was off by 78 K (16%; +58 K) in 18 lowest reported temperatures of growth, against 47 K for guessing, and by 267 K (50%; +255 K) in 8 of decomposition, or 126 K (24%; +37 K) with graphite, against 86 K. Temperatures outside 50 to 650 °C count as those ends, and without graphite 9 of the 15 precursors didn't decompose below 650 °C. Most of the processes that grew the metal burn the ligands of Ru, Rh or Ir, and none confirms the model's growth from a chloride, or of a silicide or an aluminide.", "The model also missed our pass mark on published processes for Co, Cu, Ni, Pt, W and four nitrides, with no silicide or aluminide among them. They were listed beforehand, but the model was then changed after runs on closely related cycles, and a few weren't calculated. In rev-vdW-DF2 it grew the metal in 13 of 15 that did (7 if every adsorbate crowds every other, and 4 in RPBE), though two of those were only a Cu precursor's own decomposition. The count stayed at 13 until more of nitrogen's steps were added, which made it 14, but that came after these results had been seen, so the gain is no test. It grew the metal in just 2 of 12 more that had been set aside as poorer tests. It grew a conducting nitride in 2 of 10 that did, and only from 450 °C. Of 28 that gave an oxide, another nitride or nothing, it wrongly grew the conductor in 11 (4 with that crowding), and nothing in 14. With O₂ or O₃ as the only co-reactant, all 12 processes of Co, Cu, Ni and W really gave oxides, but it gave the metal in 7. It was off by a mean 122 K (23% of the absolute temperature; +89 K with its sign) in 11 lowest reported temperatures of growth, most of all on the nitrides, against 79 K for guessing their median. In 11 temperatures of decomposition, many only bounds and none on Cu or Ni, it was off by 264 K (51%; +264 K), or 135 K (26%; +84 K) with graphite, against 66 K. Those figures count as 650 °C the 2 that didn't grow below that, and the 7 that didn't decompose (1 with graphite).", "Against the tabulated enthalpies of 26 whole reactions of 12 precursors (halides, carbonyls and RuO₄), for each molecule of precursor, the mean absolute error was 1.57 eV (47% of the mean size) in rev-vdW-DF2, 1.59 (47%) in r²SCAN+rVV10, 1.94 (57%) in optB88-vdW and 1.76 (52%) in RPBE. Every one was too far uphill in every method, so the methods' spread doesn't show this error. VASP repeated three of them in all but RPBE, and was a further 0.05 to 0.36 eV uphill (2% to 13% of the error). In rev-vdW-DF2, 93 differences between them of over 0.3 eV (5.1 on average) were 15% off, and 95% had the right sign. So rev-vdW-DF2 missed our pass mark (0.5 eV and 15%). For 3 that burn two precursors' ligands, the mean absolute error was 5.53 eV (8.9% of the mean size) in rev-vdW-DF2, 4.46 (7.1%) in r²SCAN+rVV10, 5.67 (9.1%) in optB88-vdW and 4.88 (7.8%) in RPBE. So rev-vdW-DF2 missed our pass mark (the same).", "Against 15 barriers of small molecules on Ru, Rh, Ir and NiAl, derived from measurements (three are those of functionals that match molecular beams, one of them RPBE), the mean absolute error was 0.41 eV (46% of the mean size) in rev-vdW-DF2, 0.50 (55%) in r²SCAN+rVV10, 0.35 (39%) in optB88-vdW and 0.16 (18%) in RPBE. On average rev-vdW-DF2 put the 7 from the gas 0.56 eV (77%) too low, the 5 splittings on the surface 0.29 eV (31%) too low and the 3 recombinations 0.28 eV (22%) too high. In rev-vdW-DF2, 29 differences between them of over 0.2 eV (0.87 on average) were 58% off, and 86% had the right sign. So rev-vdW-DF2 missed our pass mark (0.2 eV and 25%, with differences under 50% off and 85% right in sign). RPBE met it. Trends between faces are barely tested. No measured case had a halogen, a precursor or a large ligand, or was on Mo or a silicide.", "Against 9 binding energies of H, O and small molecules on Ru, Rh and Ir, derived from measurements, the mean absolute error was 0.33 eV (29% of the mean size) in rev-vdW-DF2, 0.49 (43%) in r²SCAN+rVV10, 0.33 (29%) in optB88-vdW and 0.29 (25%) in RPBE. In rev-vdW-DF2, all of them were too strong. RPBE's error is mostly that of NH₃ and two alkanes, which it binds too weakly or not at all. In rev-vdW-DF2, 7 differences between them of over 0.2 eV (0.61 on average) were 25% off, and 100% had the right sign. So rev-vdW-DF2 missed our pass mark (0.2 eV and 25%, with differences under 50% off and 85% right in sign). Trends between faces are barely tested. No measured case had a halogen, a precursor or a large ligand, or was on Mo or a compound."], "this_network": {"fragments": 27, "steps": {"with a saddle": 31, "with no saddle on their lowest proposed path": 2, "with an estimated top": 1, "dropped, since a fragment of theirs falls apart by itself": 2, "left out for want of a value": 1}, "layers": 7, "left_out": ["SiCl* + H* → HCl* + Si*"]}, "how_steps_are_given": "Each functional's list is the reaction energy and the barrier (electronic, in eV), and log10 of the rate constant per second at 200, 300 and 400 °C. All are for the bare face, and count from reactants that lie apart, so crowding changes them. A rate is the constant times each reactant's coverage, and a landing's is for one site at its dose's pressure. The bonds and the prefactor are rev-vdW-DF2's, and the prefactor goes with the electronic barrier at 300 °C. The lists of fastest steps rank only scissions, chosen transfers and desorption, and not additions or most other reverse steps, which may be faster.", "cycle": {"simulation": "rev-vdW-DF2's at 400 °C", "outcome": "no growth of HfSi; a dose converts or removes nearly all of the main solid within reach, so the amounts may depend on that assumed depth", "route": "A closed route for one unit of film, which doesn't run at any useful rate. It's pieced together from the commonest steps in any of that simulation's cycles, with a preference for taking up a co-reactant and for ordinary by-products.", "net": {"reaction": "HfCl4(g) + 5/2 Si2Cl6(g) + 3/2 H2(g) → HfSi(s) + 4 SiCl4(g) + 3 HCl(g)", "electronic energy, and free energy at 200, 300 and 400 °C with each gas at 1 bar, in eV": {"rev-vdW-DF2": [2.97, 1.87, 1.65, 1.45], "r²SCAN+rVV10": [2.91, 1.81, 1.59, 1.39], "optB88-vdW": [3.44, 2.34, 2.13, 1.92], "RPBE": [3.01, 1.91, 1.69]}}, "doses": [{"dose": "HfCl4", "sum": "HfCl4(g) + Si* → HfSi(s) + 4 Cl*", "steps": [{"step": "HfCl4(g) → HfCl4*", "rev-vdW-DF2": [-2.69, 0.0, 3.7, 3.6, 3.6], "r²SCAN+rVV10": [-2.87, 0.0, 3.7, 3.6, 3.6], "optB88-vdW": [-2.71, 0.0, 3.7, 3.6, 3.6], "RPBE": [-1.09, 0.0, 3.7, 3.6, 3.6]}, {"step": "HfCl4* → HfCl3* + Cl*", "rev-vdW-DF2": [0.08, 0.4, 8.4, 9.2, 9.7], "r²SCAN+rVV10": [0.07, 0.42, 8.2, 9.0, 9.5], "optB88-vdW": [0.05, 0.38, 8.7, 9.4, 9.8], "RPBE": [-0.21, 0.44, 8.0, 8.8, 9.4], "bonds_at_the_saddle": "Hf–Cl 3.12 Å", "log10_prefactor": 12.7}, {"step": "HfCl3* → HfCl2* + Cl*", "rev-vdW-DF2": [0.56, 0.81, 3.7, 5.1, 6.2], "r²SCAN+rVV10": [0.69, 0.95, 2.1, 3.9, 5.1], "optB88-vdW": [0.57, 0.85, 3.2, 4.8, 5.9], "RPBE": [0.62, 1.06, 1.0, 3.0, 4.4], "bonds_at_the_saddle": "Hf–Cl 3.42 Å", "log10_prefactor": 12.3}, {"step": "HfCl2* → HfCl* + Cl*", "rev-vdW-DF2": [1.06, 1.35, -1.1, 1.4, 3.1], "r²SCAN+rVV10": [1.22, 1.5, -2.7, 0.1, 2.0], "optB88-vdW": [1.03, 1.35, -1.1, 1.4, 3.1], "RPBE": [0.99, 1.22, 0.3, 2.6, 4.2], "bonds_at_the_saddle": "Hf–Cl 3.23 Å", "log10_prefactor": 13.3}, {"step": "HfCl* → Hf* + Cl*", "rev-vdW-DF2": [0.97, 1.15, 0.5, 2.6, 4.1], "r²SCAN+rVV10": [1.14, 1.3, -1.2, 1.2, 2.9], "optB88-vdW": [0.94, 1.16, 0.4, 2.5, 4.0], "RPBE": [0.93, 1.25, -0.6, 1.7, 3.4], "bonds_at_the_saddle": "Hf–Cl 3.28 Å", "log10_prefactor": 12.7}, {"step": "Hf* → Hf(s)", "reaction_energy_eV": {"rev-vdW-DF2": -1.46, "r²SCAN+rVV10": -1.71, "optB88-vdW": -1.49, "RPBE": -1.51}}, {"step": "Hf(s) + Si* → HfSi(s)", "reaction_energy_eV": {"rev-vdW-DF2": -1.74, "r²SCAN+rVV10": -1.95, "optB88-vdW": -1.7, "RPBE": -1.73}}]}, {"dose": "Si2Cl6", "sum": "5/2 Si2Cl6(g) + 4 Cl* → 4 SiCl4(g) + SiCl3*", "steps": [{"step": "Si2Cl6(g) → Si2Cl6*", "times": "5/2", "rev-vdW-DF2": [-1.58, 0.0, 4.7, 4.7, 4.6], "r²SCAN+rVV10": [-1.46, 0.0, 4.7, 4.7, 4.6], "optB88-vdW": [-1.66, 0.0, 4.7, 4.7, 4.6], "RPBE": [0.33, 0.33, -3.8, -3.0, -2.4]}, {"step": "Si2Cl6* → 2 SiCl3*", "times": "5/2", "note": "Its top isn't a converged saddle, but is held where a learned potential's was.", "rev-vdW-DF2": [-2.23, 0.0, 13.0, 13.1, 13.1], "r²SCAN+rVV10": [-2.22, 0.0, 13.0, 13.1, 13.1], "optB88-vdW": [-2.19, 0.0, 13.0, 13.1, 13.1], "RPBE": [-2.22, 0.0, 13.0, 13.1, 13.1], "log10_prefactor": 13.1}, {"step": "SiCl3* + Cl* → SiCl4*", "times": "4", "rev-vdW-DF2": [2.24, 2.47, -14.0, -9.4, -6.2], "r²SCAN+rVV10": [2.12, 2.45, -13.9, -9.3, -6.1], "optB88-vdW": [2.25, 2.51, -14.5, -9.8, -6.5], "RPBE": [1.84, 2.29, -12.2, -7.9, -4.9], "bonds_at_the_saddle": "Si–Cl 2.08 Å", "log10_prefactor": 12.2}, {"step": "SiCl4* → SiCl4(g)", "times": "4", "rev-vdW-DF2": [0.64, 0.64, 9.6, 10.6, 11.3], "r²SCAN+rVV10": [0.68, 0.68, 9.2, 10.3, 11.0], "optB88-vdW": [0.73, 0.73, 8.7, 9.8, 10.6], "RPBE": [-0.19, 0.0, 13.0, 13.1, 13.1], "log10_prefactor": 16.2}]}, {"dose": "H2", "sum": "SiCl3* + 3/2 H2(g) → 3 HCl(g) + Si*", "steps": [{"step": "SiCl3* → SiCl2* + Cl*", "rev-vdW-DF2": [-0.35, 0.08, 12.0, 12.1, 12.2], "r²SCAN+rVV10": [-0.3, 0.12, 11.6, 11.8, 12.0], "optB88-vdW": [-0.35, 0.07, 12.1, 12.2, 12.3], "RPBE": [-0.27, 0.07, 12.1, 12.3, 12.3], "bonds_at_the_saddle": "Si–Cl 2.87 Å", "log10_prefactor": 12.8}, {"step": "SiCl2* → SiCl* + Cl*", "rev-vdW-DF2": [-0.29, 0.1, 11.8, 12.0, 12.1], "r²SCAN+rVV10": [-0.3, 0.17, 11.0, 11.3, 11.5], "optB88-vdW": [-0.36, 0.06, 12.1, 12.3, 12.4], "RPBE": [-0.42, 0.11, 11.7, 11.9, 12.0], "bonds_at_the_saddle": "Si–Cl 2.88 Å", "log10_prefactor": 12.8}, {"step": "H2(g) → H2*", "times": "3/2", "rev-vdW-DF2": [-0.38, 0.0, 5.8, 5.7, 5.7], "r²SCAN+rVV10": [-0.44, 0.0, 5.8, 5.7, 5.7], "optB88-vdW": [-0.37, 0.0, 5.8, 5.7, 5.7], "RPBE": [-0.18, 0.0, 5.5, 5.4, 5.4]}, {"step": "SiCl* → Cl* + Si*", "rev-vdW-DF2": [-0.46, 0.15, 11.3, 11.6, 11.8], "r²SCAN+rVV10": [-0.58, 0.17, 11.1, 11.4, 11.6], "optB88-vdW": [-0.44, 0.18, 11.0, 11.3, 11.5], "RPBE": [-0.55, 0.18, 10.9, 11.3, 11.5], "bonds_at_the_saddle": "Si–Cl 2.59 Å", "log10_prefactor": 12.9}, {"step": "H2* → 2 H*", "times": "3/2", "rev-vdW-DF2": [-0.09, 0.58, 7.4, 8.3, 8.9], "r²SCAN+rVV10": [-0.1, 0.61, 7.2, 8.1, 8.7], "optB88-vdW": [-0.05, 0.62, 7.1, 8.0, 8.7], "RPBE": [0.03, 0.65, 6.7, 7.7, 8.4], "bonds_at_the_saddle": "H–H 1.29 Å", "log10_prefactor": 13.4}, {"step": "Cl* + H* → HCl(g)", "times": "3", "note": "No minimum was found for HCl*, whose pieces stand for it.", "rev-vdW-DF2": [1.99, 1.99, -5.9, -2.2, 0.3], "r²SCAN+rVV10": [2.1, 2.1, -7.0, -3.1, -0.4], "optB88-vdW": [2.07, 2.07, -6.7, -2.9, -0.2], "RPBE": [1.53, 1.53, -0.9, 1.9, 3.8], "log10_prefactor": 15.3}]}]}, "competing_reactions": {"fastest_steps_of_each_reactant_and_ligand": {"HfCl4*": [{"step": "HfCl4* → HfCl3* + Cl*", "values": "as above"}, {"step": "HfCl4* + Si* → HfCl3* + SiCl*", "rev-vdW-DF2": [0.54, -3.3, -0.5, 1.4], "r²SCAN+rVV10": [0.65, 1.63, -4.8, -1.8, 0.3], "optB88-vdW": [0.49, 1.49, -3.3, -0.6, 1.4], "RPBE": [0.34, 1.53, -3.7, -0.9, 1.1], "bonds_at_the_saddle": "Hf–Cl 3.77 Å, Cl–Si 2.15 Å", "log10_prefactor": 12.5}, {"step": "HfCl4* + H* → HfCl3* + Cl* + H*", "note": "No minimum was found for HCl*, whose pieces stand for it.", "rev-vdW-DF2": [0.08, -8.0, -4.1, -1.4], "r²SCAN+rVV10": [0.07, 2.16, -8.8, -4.8, -2.0], "optB88-vdW": [0.05, 2.13, -8.5, -4.5, -1.7], "RPBE": [-0.21, 1.86, -5.6, -2.1, 0.3], "bonds_at_the_saddle": "Hf–Cl 4.29 Å, Cl–H 1.40 Å", "log10_prefactor": 14.2}, {"step": "HfCl4* → HfCl4(g)", "rev-vdW-DF2": [2.69, 2.69, -10.3, -5.5, -2.2], "r²SCAN+rVV10": [2.87, 2.87, -12.2, -7.1, -3.5], "optB88-vdW": [2.71, 2.71, -10.5, -5.6, -2.3], "RPBE": [1.09, 1.09, 6.8, 8.6, 9.8], "log10_prefactor": 18.2}], "Si2Cl6*": [{"step": "Si2Cl6* → SiCl2SiCl3* + Cl*", "note": "Its lowest proposed path had no saddle. Any further barrier is the height of a pose on that path over the lowest one.", "rev-vdW-DF2": [-1.77, 0.0, 13.0, 13.1, 13.1], "r²SCAN+rVV10": [-1.87, 0.0, 13.0, 13.1, 13.1], "optB88-vdW": [-1.81, 0.0, 13.0, 13.1, 13.1], "RPBE": [-2.02, 0.0, 13.0, 13.1, 13.1], "log10_prefactor": 13.1}, {"step": "Si2Cl6* → 2 SiCl3*", "values": "as above"}, {"step": "Si2Cl6* → Si2Cl6(g)", "rev-vdW-DF2": [1.58, 1.58, 1.2, 3.9, 5.8], "r²SCAN+rVV10": [1.46, 1.46, 2.5, 5.0, 6.7], "optB88-vdW": [1.66, 1.66, 0.3, 3.2, 5.2], "RPBE": [-0.33, 0.0, 13.0, 13.1, 13.1], "log10_prefactor": 17.8}], "H2*": [{"step": "H2* → H2(g)", "rev-vdW-DF2": [0.38, 0.38, 11.0, 11.6, 11.9], "r²SCAN+rVV10": [0.44, 0.44, 10.4, 11.1, 11.5], "optB88-vdW": [0.37, 0.37, 11.2, 11.7, 12.1], "RPBE": [0.18, 0.18, 13.0, 13.1, 13.1], "log10_prefactor": 14.9}, {"step": "H2* → 2 H*", "values": "as above"}, {"step": "H2* + Cl* → Cl* + 2 H*", "note": "No minimum was found for HCl*, whose pieces stand for it.", "rev-vdW-DF2": [-0.09, 1.49, -2.6, 0.1, 1.9], "r²SCAN+rVV10": [-0.1, 1.54, -3.1, -0.3, 1.6], "optB88-vdW": [-0.05, 1.58, -3.6, -0.7, 1.3], "RPBE": [0.03, 1.55, -3.2, -0.5, 1.5], "bonds_at_the_saddle": "H–H 1.56 Å, H–Cl 1.34 Å", "log10_prefactor": 13.2}]}, "the_precursor_alone": {"about": "One dose and purge of the precursor on the clean face at 400 °C, in rev-vdW-DF2's simulation.", "gases_given_off_less_taken_up_per_nm2": {"HfCl4(g)": -1.1}, "left_on_each_nm2": {"Cl*": 0.98, "HfCl3*": 0.97, "HfCl4*": 0.098, "Si*": 0.06}, "one_of_its_routes": "HfCl4(g) → HfCl3* + Cl*", "steps": [{"step": "HfCl4(g) → HfCl4*", "values": "as above"}, {"step": "HfCl4* → HfCl3* + Cl*", "values": "as above"}]}, "by_thermodynamics": {"about": "Each reactant's most favourable overall reaction by itself or with the film, whatever its rate, among the calculated solids and this network's gases, by rev-vdW-DF2's free energy at 300 °C.", "HfCl4": "none", "Si2Cl6": {"reaction": "5 HfSi(s) + Si2Cl6(g) → 7/2 HfSi2(s) + 3/2 HfCl4(g)", "electronic energy, and free energy at 200, 300 and 400 °C with each gas at 1 bar, in eV": {"rev-vdW-DF2": [-1.9, -2.44, -2.53, -2.63], "r²SCAN+rVV10": [-1.58, -2.12, -2.21, -2.31], "optB88-vdW": [-1.95, -2.48, -2.58, -2.67], "RPBE": [-2.02, -2.56, -2.65, -2.75]}, "agreement": "The functionals agree on the sign at 300 °C, where they differ by up to 0.44 eV, or 18% of its mean size."}, "H2": "none"}, "decomposition_in_the_gas": {"method": "Single points in Gaussian bases in our DFT code, on PBE0-D3(BJ) structures, for the single steps that a search with the learned potential OrbMol-v2 found likeliest. Saddles have transition-state theory's rates, and bonds that break without one a ceiling, from rejoining at every collision. The rates are for 10 Pa of the vapour in 100 Pa of N2, and are forward ones alone, so less is lost where the products rejoin. Surfaces, chains and routes of several steps aren't counted, and can be far faster. Against 5 measured rates of silanes' and aluminium alkyls' eliminations at high pressure, the rates were off by a mean factor of 18.1 in ωB97M-V, 19.8 in PBE0-D3(BJ) and 86.0 in r²SCAN-D4. As free-energy barriers, in ωB97M-V, 8 differences between them of over 0.2 eV (0.68 on average) were 29% off, and 100% had the right sign. So ωB97M-V missed our pass mark (tenfold, with differences under 50% off and 85% right in sign). No transition metal's rate was checked, nor the slowing at low pressure. These rates aren't in the simulation.", "HfCl4": {"fastest_at_400_°C": "HfCl4 → HfCl3 + Cl", "log10 of a ceiling on the calculated channels' forward rate per second at 200, 300 and 400 °C": {"ωB97M-V": [-38.3, -28.7, -22.1], "PBE0-D3(BJ)": [-37.9, -28.4, -21.9], "r²SCAN-D4": [-38.5, -28.9, -22.3], "ωB97M(2)": [-38.2, -28.6, -22.1], "CCSD(T)": [-38.0, -28.5, -22.0]}}, "Si2Cl6": {"fastest_at_400_°C": "Si2Cl6 → SiCl4 + SiCl2", "log10 of the calculated channels' forward rate per second at 200, 300 and 400 °C": {"ωB97M-V": [-7.2, -3.5, -1.0], "PBE0-D3(BJ)": [-7.7, -3.9, -1.3], "r²SCAN-D4": [-7.7, -4.0, -1.3], "ωB97M(2)": [-8.3, -4.4, -1.7], "CCSD(T)": [-8.8, -4.8, -2.1]}}, "H2": {"fastest_at_400_°C": "H2 → 2 H", "log10 of a ceiling on the calculated channels' forward rate per second at 200, 300 and 400 °C": {"ωB97M-V": [-39.8, -31.6, -25.8], "PBE0-D3(BJ)": [-38.0, -30.1, -24.5], "r²SCAN-D4": [-39.4, -31.3, -25.6], "ωB97M(2)": [-39.8, -31.6, -25.8], "CCSD(T)": [-40.2, -31.9, -26.1]}}}}, "simulated_growth": {"about": "Simulated every 25 °C. Growth is the metal's atoms a nm² in the last cycle, and counts from 0.15. It's unlimited, as in chemical vapour deposition, if it's over 30 or if a dose of the precursor by itself still deposits over a quarter as much after 200 to 1,900 s of it, on the shared steps, which lack any traps or routes that this cycle's add. That deposit may then still be changing, by tenfold or more. What one reactant deposits otherwise is named at about that share, and etching is a net loss of the metal. Such rates assume an endless supply of gas. Self-limited growth needn't be saturated, since the cycle may clear the residues that stop a reactant by itself. A window is where growth is self-limited, the metal's share of the deposit is within 9 at.% of the film's, the precursor doesn't go on depositing with its residues, and no foreign solid is named. One is named only if it's favoured at the end of every dose (in unlimited growth, of the precursor's), among the elements and the incomplete set of compounds, nearly all binary, that were calculated. The face also has to hold over one atom a nm² of each of its foreign elements, even if only in whole ligands, so a solid may be favoured within a window too. Of several, the one that gains most for each of its atoms is named, though another may be more stable. All four functionals put every checked deposition from a halide, a carbonyl or RuO4 too far uphill, by about half of its enthalpy's mean size, so a lack of growth, or etching, may be false even where they agree.", "doubt": "In rev-vdW-DF2 at 300 to 400 °C a dose converts or removes nearly all of the main solid in the one layer within reach, so with a deeper reach it might go on. Near or below the simulated amounts of Cl*, DFT's layers rebuild the face or react, so their saturation is unsure, and a real face may go on reacting.", "rev-vdW-DF2": {"outcomes": {"50 °C": "no growth of HfSi, with solid HfCl3 favoured", "75 to 275 °C": "no growth of HfSi", "300 to 500 °C": "no growth of HfSi; a dose converts or removes nearly all of the main solid within reach, so the amounts may depend on that assumed depth", "525 to 650 °C": "etching; a dose converts or removes nearly all of the main solid within reach, so the amounts may depend on that assumed depth"}, "°C": [100, 150, 200, 250, 300, 350, 400], "Hf in a cycle": [0, 0, 0, 0, 0, 0, 0], "Si in a cycle": [0.012, 0, 0, 0, 0, 0, 0], "Hf from the precursor alone": [0, 0, 0, 0, 0, 0, 0], "still_changing_in_the_last_cycle": "125 °C", "at_400_°C_where_the_cycles_give_no_growth": {"left_on_each_nm2": {"Cl*": 2.7, "Si*": 0.74}}}, "r²SCAN+rVV10": {"outcomes": {"50 °C": "no growth of HfSi, with solid HfCl3 favoured", "75 to 150 °C": "no growth of HfSi", "175 °C": "no growth of HfSi; a dose converts or removes nearly all of the main solid within reach, so the amounts may depend on that assumed depth", "200 to 300 °C": "no growth of HfSi", "325 °C": "no growth of HfSi; a dose converts or removes nearly all of the main solid within reach, so the amounts may depend on that assumed depth", "350 to 625 °C": "no growth of HfSi", "650 °C": "etching"}, "°C": [100, 150, 200, 250, 300, 350, 400], "Hf in a cycle": [0, 0, 0, 0, 0, 0, 0], "Si in a cycle": [0, 0, 0.008, 0, 0, 0, 0], "Hf from the precursor alone": [0, 0, 0, 0, 0, 0, 0], "still_changing_in_the_last_cycle": "175 to 200 °C", "at_400_°C_where_the_cycles_give_no_growth": {"left_on_each_nm2": {"Si*": 3.1, "Cl*": 3.0}}}, "optB88-vdW": {"outcomes": {"50 to 200 °C": "no growth of HfSi, with solid HfCl3 favoured", "225 to 250 °C": "no growth of HfSi", "275 to 500 °C": "no growth of HfSi; a dose converts or removes nearly all of the main solid within reach, so the amounts may depend on that assumed depth", "525 to 650 °C": "etching; a dose converts or removes nearly all of the main solid within reach, so the amounts may depend on that assumed depth"}, "°C": [100, 150, 200, 250, 300, 350, 400], "Hf in a cycle": [0, 0, 0, 0, 0, 0, 0], "Si in a cycle": [-0.0071, 0, 0, 0, 0, 0, 0], "Hf from the precursor alone": [0, 0, 0, 0, 0, 0, 0], "where_the_film_loses_almost_only_Si,_which_can't_last": "75 to 125 °C", "at_400_°C_where_the_cycles_give_no_growth": {"left_on_each_nm2": {"Cl*": 3.5}}}, "RPBE": {"outcomes": {"50 to 525 °C": "no growth of HfSi", "550 to 650 °C": "etching"}, "°C": [100, 150, 200, 250, 300, 350, 400], "Hf in a cycle": [0, 0, 0, 0, 0, 0, 0], "Si in a cycle": [0, 0, 0, 0, 0, 0.17, 0], "Hf from the precursor alone": [0, 0, 0, 0, 0, 0, 0], "still_changing_in_the_last_cycle": "350 to 375 °C", "at_400_°C_where_the_cycles_give_no_growth": {"left_on_each_nm2": {"Si*": 15}, "most_limiting_step": "HfCl* → Hf* + Cl*, in the dose and purge of HfCl4. Its barrier on the bare face is 1.25 eV. Made ten times faster both ways, it raises the growth a few cycles later from 1.4e-05 to 0.00014, the most of 12 tried that pile up no residue. Over the last 20 of 200 more cycles the mean growth is 0.00014 with that haste, and 1.4e-05 without. It makes a bare adatom, which real growth may not need."}}, "rev-vdW-DF2, if every adsorbate crowds every other": {"50 to 150 °C": "no growth of HfSi, with solid HfCl3 favoured", "175 to 450 °C": "no growth of HfSi", "475 to 550 °C": "etching", "575 to 650 °C": "etching; a dose converts or removes nearly all of the main solid within reach, so the amounts may depend on that assumed depth"}, "rev-vdW-DF2, if a metal atom can join or leave the film with one halogen, as at a kink": {"50 °C": "no growth of HfSi, with solid HfCl3 favoured", "75 to 250 °C": "no growth of HfSi", "275 to 300 °C": "etching", "325 to 650 °C": "etching; a dose converts or removes nearly all of the main solid within reach, so the amounts may depend on that assumed depth"}}, "one_simulated_cycle": {"about": "Cycle 6 of rev-vdW-DF2's simulation at 400 °C, on each nm². Only the largest amounts are given.", "doses": [{"dose": "HfCl4", "gases_given_off_less_taken_up": {"HfCl4(g)": -0.097}, "left_after_its_purge": {"Cl*": 2.8, "Si*": 0.74, "HfCl3*": 0.069}, "change_in_solids": {}}, {"dose": "Si2Cl6", "gases_given_off_less_taken_up": {"SiCl2(g)": 51, "Si2Cl6(g)": -44, "SiCl4(g)": 37, "HfCl4(g)": 0.097}, "left_after_its_purge": {"Cl*": 7.5, "SiCl3*": 3.3}, "change_in_solids": {"HfSi(s)": -7.3, "Hf3Si2(s)": 2.2, "Hf2Si(s)": 0.25, "Hf5Si3(s)": 0.044, "Hf5Si4(s)": 0.034}}, {"dose": "H2", "gases_given_off_less_taken_up": {"HCl(g)": 15, "H2(g)": -7.3}, "left_after_its_purge": {"Cl*": 2.7, "Si*": 0.74}, "change_in_solids": {"HfSi(s)": 7.3, "Hf3Si2(s)": -2.2, "Hf2Si(s)": -0.25, "Hf5Si3(s)": -0.044, "Hf5Si4(s)": -0.034}}]}, "simulated_window_up_to_400_°C": {"rev-vdW-DF2": "none", "r²SCAN+rVV10": "none", "optB88-vdW": "none", "RPBE": "none", "agreement": "No functional has one.", "rev-vdW-DF2, if every adsorbate crowds every other": "none", "rev-vdW-DF2, if the steps whose tops weren't found have no barrier": "none", "rev-vdW-DF2, if a metal atom can join or leave the film with one halogen, as at a kink": "none"}}